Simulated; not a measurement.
{"step": "Si• + HCl → Si–Cl + H", "site": "a dangling bond on Si, backed by three O", "place": "4.3 Å into the amorphous SiO₂ from interface 2, strained Si₀.₇₅Ge₀.₂₅(110) under SiO₂", "stack": "SiO₂ on strained Si₀.₇₅Ge₀.₂₅(110)", "series": ["a molecule that passivates one dangling bond and frees an H atom (at H127, a dangling bond on Si, backed by three O) in a stack of SiO₂ on strained Si₀.₇₅Ge₀.₂₅(110), by the molecule", "the step X• + HCl → X–Cl + H (X is the site's own atom), at the dangling bonds in a stack of SiO₂ on strained Si₀.₇₅Ge₀.₂₅(110)", "X• + HCl → X–Cl + H (X is the site's own atom), at the dangling bond that H127 leaves in a stack of SiO₂ on Si(110), and in stacks of the same bonding, by the channel's share of Ge"], "model": "The clean cell has 231 atoms and is 10.9 × 11.5 Å in the plane. It repeats 19 Å of Si₀.₇₅Ge₀.₂₅ and 12 Å of amorphous SiO₂, with no vacuum. In the plane the Si₀.₇₅Ge₀.₂₅ has r²SCAN's lattice constant of Si (a = 5.444 Å). The alloy has its share of Ge in each plane, at random, but its atoms that bond to the film's anions are all Si, and so are those that bear H. Its band edges are those of a 16-atom cell, which in r²SCAN lay within 0.06 eV (about 10% of the gap) of the mean of six random 64-atom ones. The film is one small, fully bonded network of about 2.3 g/cm³, which stands in for the glass. The channel's atoms with one, two and three bonds to O number 10, 1 and 0 at interface 1, and 10, 0 and 0 at interface 2. The cell has the bonds of a model of SiO₂ on Si(110). That is one of 48 networks that were annealed by switching bonds under a model of springs, with six H atoms on chosen sorts of site. The learned potential PET-MAD relaxed the lowest, and r²SCAN chose among eight for a low energy, a clean gap, a small field in the channel and a usual density. The cell was aged until 47 anneals and pushes with PET-MAD proposed nothing that r²SCAN put 0.01 eV lower. r²SCAN then relaxed its atoms and its period. A real interface has many local structures, and this is only one.", "method": "Plane-wave PAW DFT in our DFT code, with waves that fade out about a cutoff of 510 eV and end at 561, the one k-point (¼, ¼, ¼) and 0.01 eV of Gaussian smearing. A model of springs sketched routes for this step, with its possible partners and the sides from which they meet. A learned potential followed those, and proposed 3 routes. The meta-GGA r²SCAN took a single point at each one's top, and relaxed the ends of each, with all atoms free in a fixed lattice. It ran a climbing-image nudged elastic band of five inner images on 1 of them. That path dipped under an end, so it was run again from the dip. The screened hybrid HSE06 then relaxed that route's ends and band again. The values in the double range-separated hybrid HISS and the long-range corrected hybrid LC-ωPBE are single points on HSE06's structures. The values in r²SCAN+rVV10 and the GGA RPBE are single points on r²SCAN's structures. The periodic images of each stage's fitted dipole are removed by this study's own model of layered dielectrics. Every functional's start, top and end were solved with a search for lower electronic states. This is one step at one site of one model, and another mechanism can be lower. The energies have no vibrations, tunnelling or temperature.", "known_errors": "Against 10 measured activation energies of H₂'s reaction with dangling bonds and of the H's loss, with zero-point terms, HSE06 was 0.35 eV off on average (16% of their size). That missed our marks, but beat predicting no change between like cases. The others' mean misses were: HISS 0.36 eV (17%), r²SCAN 0.39 eV (18%). At the Si and Ge of a channel, its barriers counted from H₂ in the gas were on average 0.33 eV too low (21%), and its energies to free an H atom 0.48 eV too high (18%). Some of the measured barriers count from H₂ dissolved in the oxide, which could move that first error by 0.1 eV (6%) either way. Those are all in Si, SiGe, SiC or SiO₂, and no other material's, passivant's or step's energy was checked. In 162 cases drawn at random, a wider search from another seed found a top over 0.1 eV lower in r²SCAN for 11, by up to 1.05 eV (65% of its barrier). In 124 cases, VASP's r²SCAN barrier on the same structures differed by 0.01 eV on average (0.9%). A site alone was relaxed once from the clean stack's structure, with no search for lower forms. ", "notes": ["In HSE06 and r²SCAN the program warned that an end may lie above its minimum, which would make the barrier from it too low.", "In HSE06 and r²SCAN the top still has the start's bonds unstretched. They change between other images, where a top of their own wasn't climbed, and could be higher.", "In RPBE the top has an electron in the stack's own bands, or on atoms further from the site. Its energy then may depend on this thin cell, so no barrier or reaction energy uses it."], "conventions": "The reaction energy is the end's less the start's. Each is this route's own local minimum, with the reactants or the products side by side, and their lowest form can lie well under it. Atoms keep their numbers in the clean stack, but for added ones and the site's own H, which follow those, and z runs across the layers. Each near atom is given in one periodic image, so a bond may cross the cell's edge. An IAO charge is an atom's charge in our DFT code's intrinsic atomic orbitals.", "bonds_in_HSE06": {"broken": ["Cl232–H233"], "formed": ["Si126–Cl232"]}, "barrier_eV": {"HSE06": 0.73, "HISS": 0.93, "LC-ωPBE": 1.19, "r²SCAN": 0.66, "r²SCAN+rVV10": 0.65}, "reverse_barrier_eV": {"HSE06": 1.59, "HISS": 1.87, "LC-ωPBE": 2.1, "r²SCAN": 1.49, "r²SCAN+rVV10": 1.49}, "reaction_energy_eV": {"HSE06": -0.87, "HISS": -0.94, "LC-ωPBE": -0.91, "r²SCAN": -0.83, "r²SCAN+rVV10": -0.84, "RPBE": -0.75}, "eV over the neutral dangling bond alone and HCl in the gas": {"start": {"HSE06": 0.82, "HISS": 0.72, "LC-ωPBE": 0.76, "r²SCAN": 0.54, "r²SCAN+rVV10": 0.25, "RPBE": 1.48}, "top": {"HSE06": 1.55, "HISS": 1.64, "LC-ωPBE": 1.95, "r²SCAN": 1.2, "r²SCAN+rVV10": 0.9}, "end": {"HSE06": -0.04, "HISS": -0.23, "LC-ωPBE": -0.15, "r²SCAN": -0.29, "r²SCAN+rVV10": -0.59, "RPBE": 0.73}}, "eV over the neutral passivated site alone and a free H atom": {"start": {"HSE06": 0.94, "HISS": 1.0, "LC-ωPBE": 0.98, "r²SCAN": 0.76, "r²SCAN+rVV10": 0.68, "RPBE": 0.96}, "top": {"HSE06": 1.66, "HISS": 1.92, "LC-ωPBE": 2.17, "r²SCAN": 1.42, "r²SCAN+rVV10": 1.33}, "end": {"HSE06": 0.07, "HISS": 0.05, "LC-ωPBE": 0.07, "r²SCAN": -0.07, "r²SCAN+rVV10": -0.15, "RPBE": 0.21}}, "reaction_energy_between_the_separated_parts_eV": {"HSE06": -0.12, "HISS": -0.28, "LC-ωPBE": -0.21, "r²SCAN": -0.22, "r²SCAN+rVV10": -0.43, "RPBE": 0.53}, "agreement_of_the_functionals": {"spread_of_the_barrier": "0.54 eV, or 74% of HSE06's barrier", "all_give_the_reaction_energy_one_sign": true}, "paths": {"HSE06": {"distance_along_it_angstrom": [0.0, 1.45, 2.52, 3.5, 4.73, 6.15, 7.97], "uncorrected_energy_eV": [0.0, 0.06, 0.0, 0.73, -0.58, -0.71, -0.86], "lengths_angstrom": {"Si126–Cl232": [3.2, 3.29, 3.28, 2.61, 2.01, 2.01, 2.01], "Cl232–H233": [1.28, 1.28, 1.28, 1.28, 2.29, 3.1, 4.67]}}, "r²SCAN": {"distance_along_it_angstrom": [0.0, 1.25, 2.55, 3.54, 4.82, 6.22, 8.05], "uncorrected_energy_eV": [0.0, 0.05, 0.01, 0.66, -0.58, -0.69, -0.83], "lengths_angstrom": {"Si126–Cl232": [3.21, 3.27, 3.27, 2.58, 2.01, 2.01, 2.01], "Cl232–H233": [1.28, 1.28, 1.28, 1.29, 2.31, 2.94, 4.59]}}}, "hydrogen's_vibrations_in_r²SCAN": {"moving_atoms_with_all_others_held": ["H233"], "harmonic_modes_per_cm": {"start": [327, 345, 2867], "top": [278, 555, 2824], "end": [126, 247, 384]}, "note": "The top's unstable mode needs atoms that are held here, so it isn't among these, and the top's zero-point term keeps a mode too many.", "zero_point_energy_to_add_eV": {"barrier": {"H": 0.007, "D": 0.005}, "reverse_barrier": {"H": 0.18, "D": 0.127}, "reaction_energy": {"H": -0.172, "D": -0.122}}}, "rates": {"about": "Estimates as (kT/h) exp(−barrier/kT), with any zero-point term above, and with no entropy or tunnelling. They are for atoms that already lie as at that end, so the supply of a reactant isn't in them. A barrier under 0.15 eV has none, nor has a path with no top between its ends, or an end that is held or that lies over a dip. The isotope ratio is from the harmonic partition functions of the modes above. An error of 0.1 eV is a factor of 18 at 125 °C, and of 6 at 400 °C.", "forward at 125 °C": {"log10_per_second": {"HSE06": 3.6, "HISS": 1.1, "LC-ωPBE": -2.2, "r²SCAN": 4.5, "r²SCAN+rVV10": 4.6}, "spread_in_decades": 6.8, "rate_over_that_with_D_for_every_moving_H": 1.0}, "forward at 400 °C": {"log10_per_second": {"HSE06": 7.6, "HISS": 6.1, "LC-ωPBE": 4.2, "r²SCAN": 8.2, "r²SCAN+rVV10": 8.2}, "spread_in_decades": 4.0, "rate_over_that_with_D_for_every_moving_H": 1.0}, "reverse at 125 °C": {"log10_per_second": {"HSE06": -9.5, "HISS": -13.0, "LC-ωPBE": -15.9, "r²SCAN": -8.2, "r²SCAN+rVV10": -8.2}, "spread_in_decades": 7.7, "rate_over_that_with_D_for_every_moving_H": 0.3}, "reverse at 400 °C": {"log10_per_second": {"HSE06": -0.1, "HISS": -2.2, "LC-ωPBE": -3.9, "r²SCAN": 0.6, "r²SCAN+rVV10": 0.6}, "spread_in_decades": 4.5, "rate_over_that_with_D_for_every_moving_H": 0.6}}, "electrons_in_HSE06": {"gap of Si₀.₇₅Ge₀.₂₅, eV": 0.9, "start": {"iao_charges": {"Cl232": -0.18, "H233": 0.22, "Si126": 1.37}, "hirshfeld_spins": {"Si126": 0.59}, "localised orbitals over the valence edge of Si₀.₇₅Ge₀.₂₅": [{"eV": -2.99, "spin": "down", "filling": 1.0, "largest_shares": {"Cl232": 0.65}}, {"eV": -0.41, "spin": "up", "filling": 1.0, "largest_shares": {"Si126": 0.53, "O172": 0.1, "O208": 0.1}}]}, "top": {"iao_charges": {"Cl232": -0.06, "H233": 0.24, "Si126": 1.61}, "hirshfeld_spins": {"Si126": 0.23, "O172": 0.04}, "localised orbitals over the valence edge of Si₀.₇₅Ge₀.₂₅": [{"eV": 1.36, "spin": "up", "filling": 1.0, "largest_shares": {"Si126": 0.2, "O172": 0.05, "O208": 0.04, "O204": 0.04}}, {"eV": 1.4, "spin": "up", "filling": 0.0, "largest_shares": {"Si126": 0.26, "O172": 0.06, "O208": 0.05, "O204": 0.04}}]}, "end": {"iao_charges": {"Cl232": -0.27, "H233": 0.01, "Si126": 1.68}, "hirshfeld_spins": {"H233": 0.81}, "localised orbitals over the valence edge of Si₀.₇₅Ge₀.₂₅": [{"eV": -3.16, "spin": "up", "filling": 1.0, "largest_shares": {"H233": 0.31}}]}}, "ends_in_HSE06": {"start": [{"atom": "Cl232", "bonds_angstrom": {"H233": 1.278}}, {"atom": "H233", "bonds_angstrom": {"Cl232": 1.278}}, {"atom": "Si126", "bonds_angstrom": {"O208": 1.611, "O204": 1.626, "O172": 1.634}, "bond_angles_degrees": [106.1, 110.0, 111.8]}], "end": [{"atom": "Cl232", "bonds_angstrom": {"Si126": 2.006}}, {"atom": "H233", "bonds_angstrom": {}}, {"atom": "Si126", "bonds_angstrom": {"O208": 1.582, "O172": 1.595, "O204": 1.617, "Cl232": 2.006}, "bond_angles_degrees": [105.7, 108.7, 109.6, 109.9, 110.6, 112.2]}]}, "near_atoms_in_HSE06_angstrom": {"start": {"H233": [0.74, 0.98, 1.48], "Cl232": [0.9, 0.3, 0.4], "O208": [0.05, -2.22, 1.59], "O206": [-0.03, 2.74, -0.72], "O194": [1.74, -1.17, -1.88], "O162": [-2.07, 1.96, 0.76], "O167": [-2.66, -0.49, -1.26], "Si126": [1.62, -2.51, 1.75], "O180": [1.22, 1.24, -2.65], "O204": [2.33, -2.55, 0.29], "Si139": [1.92, -2.63, -1.27], "O196": [-1.55, 0.82, 3.11], "Si147": [-1.31, -3.06, 1.62], "O172": [2.22, -1.31, 2.68], "O164": [2.86, 2.07, 2.0], "O218": [0.66, 2.07, 3.4], "O223": [-2.28, 1.34, -3.19], "Si156": [-3.28, 0.23, -2.57], "Si135": [-0.52, 1.35, 4.23], "Si145": [2.18, 2.61, 3.36], "O222": [-3.42, -0.86, -3.75], "Si143": [3.63, -1.37, 3.42], "O207": [1.3, -2.58, -4.42], "Si155": [2.06, -1.42, -5.25], "O199": [4.36, -2.77, 3.06], "O168": [2.71, -5.34, 1.9], "O217": [0.51, -5.24, 3.4], "O170": [1.07, -0.57, -6.19], "O227": [-2.24, -2.02, -5.97]}, "top, those over 0.1 Å from the start": {"H233": [0.0, 0.0, 0.0], "Cl232": [1.03, 0.31, 0.7], "O206": [-0.04, 2.59, -0.73], "Si126": [1.56, -2.1, 1.54], "O204": [2.35, -2.45, 0.21], "O218": [0.62, 2.17, 3.44], "O168": [2.71, -5.23, 1.9]}, "end, those over 0.1 Å from the start": {"H233": [-0.61, -0.75, -3.73], "Cl232": [0.72, 0.19, 0.65], "O208": [0.19, -2.46, 1.79], "O206": [-0.03, 2.59, -0.71], "O194": [1.7, -1.16, -1.99], "Si126": [1.41, -1.55, 1.37], "O204": [2.3, -2.32, 0.25], "O218": [0.62, 2.17, 3.47], "O168": [2.71, -5.24, 1.94]}}, "run_times": ["r²SCAN relaxation in our DFT code (231 atoms): 51 s on 16 vCPUs (AMD EPYC).", "r²SCAN single point with a search for lower states in our DFT code, 2 runs (230 to 231 atoms): 155 to 240 s each on 16 vCPUs (AMD EPYC).", "sketches of the reaction's routes from a model of springs: 3 s on 2 vCPUs (Intel Xeon).", "searches for saddles and their ends with a learned potential, and not DFT (232 atoms): 248 s on one shared H100.", "r²SCAN single point in our DFT code, 3 runs (232 atoms): 120 to 303 s each on 16 vCPUs (AMD EPYC 9755, Intel Xeon 6975P-C).", "r²SCAN relaxation of a reaction's end in our DFT code, 7 runs (230 to 232 atoms): 137 to 429 s each on 16 vCPUs (AMD EPYC, AMD EPYC 9755, Intel Xeon).", "r²SCAN elastic band in our DFT code (232 atoms): 3,266 s on 32 vCPUs (AMD EPYC).", "r²SCAN relaxation of a reaction's end in our DFT code, 3 runs (231 to 232 atoms): 12 to 23 s each on one H100.", "r²SCAN elastic band in our DFT code (232 atoms): 192 s on one H100.", "r²SCAN single point with a search for lower states in our DFT code, 4 runs (231 to 232 atoms): 12 to 25 s each on one H100.", "HSE06 relaxation in our DFT code (231 atoms): 279 s on 16 vCPUs (AMD EPYC).", "HSE06 single point with a search for lower states in our DFT code, 2 runs (230 to 231 atoms): 30 to 31 s each on one H200.", "HSE06 relaxation of a reaction's end in our DFT code, 2 runs (232 atoms): 20 to 21 s each on one H100.", "HSE06 elastic band in our DFT code (232 atoms): 27,090 s on 32 vCPUs (Intel Xeon).", "HSE06 single point with a search for lower states in our DFT code, 4 runs (231 to 232 atoms): 512 to 1,710 s each on 32 vCPUs (AMD EPYC, Intel Xeon).", "HSE06 relaxation of a reaction's end in our DFT code (230 atoms): 19 s on one H200.", "HSE06 relaxation of a reaction's end in our DFT code (231 atoms): 1,558 s on 16 vCPUs (Intel Xeon).", "HISS single point with a search for lower states in our DFT code, 4 runs (231 to 232 atoms): 588 to 1,622 s each on 32 vCPUs (AMD EPYC, Intel Xeon).", "HISS single point with a search for lower states in our DFT code (231 atoms): 48 s on one H200.", "HISS single point with a search for lower states in our DFT code (230 atoms): 51 s on one H100.", "RPBE single point with a search for lower states in our DFT code, 4 runs (231 to 232 atoms): 10 to 17 s each on one H100.", "RPBE single point with a search for lower states in our DFT code, 2 runs (230 to 231 atoms): 116 to 168 s each on 16 vCPUs (AMD EPYC).", "r²SCAN+rVV10 single point with a search for lower states in our DFT code, 4 runs (231 to 232 atoms): 12 to 27 s each on one H100.", "r²SCAN+rVV10 single point with a search for lower states in our DFT code, 2 runs (230 to 231 atoms): 125 to 265 s each on 16 vCPUs (AMD EPYC).", "LC-ωPBE single point with a search for lower states in our DFT code, 4 runs (231 to 232 atoms): 1,564 to 13,245 s each on 32 vCPUs (AMD EPYC, Intel Xeon).", "LC-ωPBE single point with a search for lower states in our DFT code, 2 runs (230 to 231 atoms): 73 to 74 s each on one H200.", "r²SCAN displacements of hydrogen in our DFT code, 3 runs (232 atoms): 784 to 1,087 s each on 16 vCPUs (Intel Xeon)."]}